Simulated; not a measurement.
{"material": "rutile TiO₂, as a (100) film strained 50% of the way to the lattice of SnO₂", "wanted": "its permittivity, soft modes and gap, as a capacitor's dielectric", "series": ["rutile TiO₂, as a (hkl) film strained 50% of the way to the lattice of SnO₂: the film's plane changes", "rutile TiO₂, as a (100) film strained 50% of the way to the lattice of an electrode: the electrode changes", "rutile TiO₂, as a (100) film strained towards the lattice of SnO₂: the share of the misfit changes"], "method": "Plane-wave PAW DFT in VASP 6.6.1 (a patched build, r10), at 0 K and without spin, in a neutral periodic cell, Ti₈O₁₆. It has a cutoff of 600 eV, mostly the GW potentials, a correction for Pulay stress, and 16 k-points, moved a quarter of a step off Γ. The learned potential PET-MAD searched for distortions from 33 shaken starts, and PBEsol relaxed its lowest minimum. As that was polar, PBEsol also relaxed three starts with rutile's vibration at (½, ½, ¼) in place of the polar shift, of which none ended clearly lower. Each functional relaxed the atoms and the lattice itself, and went on downhill wherever a vibration at Γ was unstable, alone or with a strain, whose stiffness was taken from the learned potential. So only distortions with this cell's period were tried. The film is a bulk cell with no surfaces, which can stretch and shear out of its plane. Its strain is counted from the stress-free cell's lattice in the same functional, made tetragonal at its own volume, and is positive in tension. The electrode gives only its lattice, which is relaxed in that functional without spin. The misfit is between the two crystals' lattices, each averaged to its ideal phase's symmetry. Force constants are by central differences: along all 69 directions in PBEsol, and along the soft and polar ones (13 in r²SCAN+rVV10 and 13 in the LDA) in the others, with PBEsol's between the rest. Optical permittivities and Born charges are by perturbation theory, which VASP doesn't have for meta-GGAs. So each permittivity that is labelled r²SCAN+rVV10 has that functional's structure and forces, but PBEsol's optical part and Born charges on that structure. For fields of 1 MV/cm, the atoms are relaxed at fixed strain under the field's forces on their zero-field Born charges, with the symmetry that the field leaves. Gaps are on a finer mesh through Γ. A hybrid's is for the r²SCAN+rVV10 structure, as PBEsol's gap there plus the hybrid's change from it on a coarse mesh. The dielectric-dependent hybrid is PBE0 with its share of exact exchange set to 1 over PBEsol's mean optical permittivity there.", "definitions": "Permittivities are relative and at fixed strain, for one domain with classical ions at 0 K, and have no part from moving walls, hopping defects or carriers. a, b and c are the conventional axes of the ideal rutile structure, as this cell deforms them. Where it shears them, values along a, b and c are along the three perpendicular directions that lie nearest to them. A mean is a third of the trace. A numerical range is for every force constant being 0.1 eV/Å² stiffer or softer, and a permittivity is given as over a value where a direction that carries a dipole is too flat to resolve. The permittivity between two fields is the change in electric displacement over the change in field, each applied to the relaxed cell. An axis's soft mode is the lowest transverse vibration that gives at least a tenth of the ions' permittivity along it, or else the one that gives most. Where several give about a tenth, a slight change in the forces can change which that is. Even with no strain, a film's plane can split equal vibrations, and so their share. A negative frequency is an imaginary one. A polar distortion is one that allows a polarisation which the ions on their ideal sites wouldn't, and may be only a dopant's off-centring. Shifts are from the nearest ideal sites, less the anions' mean shift. Their polarisation has no part from the electrons, and includes that of the atoms that move around a dopant or vacancy, which isn't ferroelectricity. Space groups hold within 0.012 Å, and coordinations are Hoppe's effective ones. A cell's framework is the bonds of the cations on Ti's sites, up to 1.3 times each one's mean length. The cell counts as its phase while it keeps most of the ideal framework's bonds, gains few others, and keeps roughly its shape, so it may be tilted, distorted, or rebuilt around a dopant.", "known_errors": ["Against measurements, where the first method is judged by marks that were set beforehand. In these checks alone, a cell with any polar distortion counts as having a 1/ε of 0, since none of the measured crystals is ferroelectric.", "1/ε of rutile, anatase, SnO₂ and GeO₂ at room temperature, in r²SCAN+rVV10, PBEsol and the LDA: 7 values are off by a mean 27%, 31% and 21%, or with signs −23%, −31% and −19% (mark 20%). That misses.", "1/ε of rutile, titanates and BaZrO₃ under 50 K, in r²SCAN+rVV10, PBEsol and the LDA: 6 values are off by a mean 32%, 49% and 31%, or with signs −27%, −49% and −2.7% (mark 20%). That misses.", "1/ε between undoped oxides or their axes, in r²SCAN+rVV10, PBEsol and the LDA: 20 changes are off by 23%, 24% and 26% of their mean size (mark 50%); the sign is right in 20, 20 and 20 of 20 (mark 80%). That passes. Scored again afterwards, with each polar cell's own permittivity: 20 changes are off by 24%, 26% and 26% of their mean size; the sign is right in 20, 19 and 20 of 20.", "Anatase's soft mode under strain, with no measurement on strained rutile, in r²SCAN+rVV10, PBEsol and the LDA: 3 changes are off by 113%, 121% and 62% of their mean size (mark 50%); the sign is right in 3, 3 and 3 of 3 (mark 100%). That misses.", "SrTiO₃'s permittivity between ±1 MV/cm at room temperature, from a fit that is probably extrapolated, and which of two directions in rutile a field lowers more, in r²SCAN+rVV10, PBEsol and the LDA: 1 value is off by 39%, 54% and 17%, or with signs 39%, 54% and 17% (mark 30%); the sign is right in 1, 1 and 1 of 1 (mark 100%). That misses.", "Undoped oxides' soft modes at room temperature, in r²SCAN+rVV10, PBEsol and the LDA: 11 values are off by a mean 17%, 27% and 15%, or with signs −14%, −27% and −9% (mark 15%). That misses.", "Lattice constants from rutile to RuO₂, IrO₂ and SnO₂, in r²SCAN+rVV10, PBEsol and the LDA: 6 changes are off by 10%, 17% and 16% of their mean size (mark 20%); the sign is right in 6, 6 and 6 of 6 (mark 100%). That passes.", "Undoped oxides' lattice constants at room temperature, in r²SCAN+rVV10, PBEsol and the LDA: 12 values are off by a mean 0.2%, 0.3% and 1.2%, or with signs −0.2%, −0.3% and −1.2% (mark 0.5%). That passes.", "Undoped oxides' optical permittivity, which for the first method is PBEsol's on its structure, in r²SCAN+rVV10, PBEsol and the LDA: 7 values are off by a mean 15%, 16% and 15%, or with signs 15%, 16% and 15% (mark 10%). That misses.", "Undoped oxides' gaps, mostly optical ones, in HSE06, the dielectric-dependent hybrid, r²SCAN+rVV10, PBEsol and the LDA: 18 values are off by a mean 8%, 6%, 29%, 42% and 40%, or with signs −2.6%, 3.0%, −29%, −42% and −40% (mark 10%); 11 changes are off by 38%, 20%, 38%, 48% and 43% of their mean size (mark 50%); the sign is right in 10, 11, 10, 9 and 10 of 11 (mark 80%). That passes.", "Undoped rutile TiO₂ is much too soft here. Its permittivity in r²SCAN+rVV10 is about 270 along a and 440 along c, against a measured 90 and 167 at room temperature, and 115 and 251 at 4 K (Samara and Peercy). So it probably turns polar too readily with strain or dopants. In PBEsol even the stress-free crystal distorts, by its vibration at (½, ½, ¼), which the real one doesn't.", "A ferroelectric cell's permittivity is that of one frozen domain. So a dopant or strain that makes it more polar can lower it here, and yet raise it at room temperature, by bringing the Curie point nearer. No such permittivity has a check against measurements.", "A finer k-mesh moved a soft mode's force constant by up to 0.1 eV/Å² in rutile, anatase and SrTiO₃, which is about 3% of a permittivity of 100, and 30% of one of 1,000. Equivalent axes can differ by as much. Four cases were repeated whole on finer meshes, which moved their gaps by under 1%.", "In the first 63 repeats in Quantum ESPRESSO, with other potentials, PBEsol's 1/ε differed by a median 3%. Soft crystals differed more: KTaO₃'s permittivity was about 330 here and 2,500 there, and BaO's 109 and 75.", "The learned potential slightly favours polar forms. Of the first 135 cells that were searched again from another seed, two ended lower, by 1 and 4 meV per formula unit. "], "doubts": ["Some of these results are doubtful; see the notes after them."], "static_permittivity_normal_to_the_film": {"r²SCAN+rVV10": 110, "PBEsol": 81.8, "LDA": 93.7}, "static_permittivity_along_a_b_c": {"r²SCAN+rVV10": [110, 154, 84.6], "PBEsol": [81.8, 109, 56.4], "LDA": [93.7, 132, 84.7]}, "mean_static_permittivity": {"r²SCAN+rVV10": 116, "PBEsol": 82.3, "LDA": 103}, "optical_permittivity_along_a_b_c": {"PBEsol on the r²SCAN+rVV10 structure": [7.16, 7.54, 7.96], "PBEsol": [6.94, 7.33, 7.55], "LDA": [7.2, 7.61, 7.98]}, "normal to the film": {"static_permittivity's_numerical_range": {"r²SCAN+rVV10": [107, 114], "PBEsol": [79.7, 84.0], "LDA": [91.2, 96.3]}, "permittivity_between_fields_of_±1_MV_per_cm": {"r²SCAN+rVV10": 114, "PBEsol": 81.8, "LDA": 95.6}, "polarisation_gained_in_each_field_uC_per_cm2": {"r²SCAN+rVV10": [9.98, 9.98], "PBEsol": [7.15, 7.15], "LDA": [8.37, 8.37]}, "energy_stored_in_each_field_J_per_cm3": {"r²SCAN+rVV10": [5.06, 5.06], "PBEsol": [3.55, 3.55], "LDA": [4.21, 4.21]}}, "soft_mode_along_a_b_c_per_cm": {"r²SCAN+rVV10": [163, 145, 207], "PBEsol": [178, 163, 236], "LDA": [176, 156, 208]}, "its_share_of_the_ions'_permittivity": {"r²SCAN+rVV10": [0.95, 0.96, 0.97], "PBEsol": [0.9, 0.93, 0.95], "LDA": [0.92, 0.94, 0.97]}, "the_cell's_lowest_and_highest_optical_vibration_per_cm": {"PBEsol": [72, 811]}, "gap_eV": {"r²SCAN+rVV10": 2.39, "PBEsol": 2.07, "LDA": 2.01, "HSE06": 3.56, "dielectric-dependent hybrid": 3.2}, "dielectric-dependent_hybrid's_share_of_exact_exchange": 0.132, "space_group": {"r²SCAN+rVV10": "Pnn2, with a polar distortion", "PBEsol": "Pnn2, with a polar distortion", "LDA": "Pnn2, with a polar distortion"}, "a_b_c_A": {"r²SCAN+rVV10": [4.453, 4.665, 3.076], "PBEsol": [4.459, 4.681, 3.075], "LDA": [4.403, 4.638, 3.055]}, "angles_deg": {"r²SCAN+rVV10": [90.0, 90.0, 90.0], "PBEsol": [90.0, 90.0, 90.0], "LDA": [90.0, 90.0, 90.0]}, "volume_per_formula_unit_A3": {"r²SCAN+rVV10": 31.95, "PBEsol": 32.09, "LDA": 31.2}, "mean_polar_shift_of_Ti_along_a_b_c_A": {"r²SCAN+rVV10": [0.0, 0.0, 0.156], "PBEsol": [0.0, 0.0, 0.192], "LDA": [0.0, 0.0, 0.155]}, "polarisation_of_the_ions'_shifts_by_formal_charges_uC_per_cm2": {"r²SCAN+rVV10": 31.3, "PBEsol": 38.3, "LDA": 31.8}, "as_a_film": {"normal_along_a_b_c": [1.0, 0.0, 0.0], "electrode's_a_c_A": {"r²SCAN+rVV10": [4.747, 3.201], "PBEsol": [4.769, 3.211], "LDA": [4.724, 3.192]}, "strain_of_a_c_that_sets_the_plane_percent": {"r²SCAN+rVV10": [1.78, 4.24], "PBEsol": [1.91, 4.63], "LDA": [1.9, 4.67]}, "mean_stress_in_the_plane_GPa": {"r²SCAN+rVV10": 9.3, "PBEsol": 8.7, "LDA": 10.1}, "energy_over_the_stress-free_cell_meV_per_formula_unit": {"r²SCAN+rVV10": 72.9, "PBEsol": 72.9, "LDA": 85.9}}, "what_explains_them_in_r²SCAN+rVV10": {"by_element": {"Ti": {"mean_bond_A": 1.954, "shortest_bond_A": 1.874, "coordination": 5.5, "largest_shift_A": 0.16, "mean_PBEsol_born_charge_along_a_b_c_e": [5.99, 6.41, 6.73]}, "O": {"largest_shift_A": 0.05, "mean_PBEsol_born_charge_along_a_b_c_e": [-3.0, -3.21, -3.37]}}, "framework's_bonds": {"ideal": 48, "lost": 0, "new": 0}, "valence_edge": {"over_the_mean_potential_at_the_oxygen_cores_eV": 122.74, "elements'_shares": {"O": 0.99}}, "conduction_edge": {"over_the_mean_potential_at_the_oxygen_cores_eV": 125.12, "elements'_shares": {"Ti": 0.95, "O": 0.05}}}, "changes": {"from": "rutile TiO₂, as a (100) film at 0% biaxial strain", "1000 over the static permittivity normal to the film": {"r²SCAN+rVV10": 5.4, "PBEsol": 8.8, "LDA": 5.6, "methods_agree_on_the_sign": "yes"}, "1000 over the mean static permittivity": {"r²SCAN+rVV10": 5.5, "PBEsol": 10.2, "LDA": 5.6, "methods_agree_on_the_sign": "yes"}, "the permittivity between fields of ±1 MV/cm normal to the film": {"r²SCAN+rVV10": -97.0, "PBEsol": -182.2, "LDA": -80.4, "methods_agree_on_the_sign": "yes"}, "the gap, in eV": {"r²SCAN+rVV10": 0.18, "PBEsol": 0.2, "LDA": 0.17, "HSE06": 0.16, "dielectric-dependent hybrid": 0.2, "methods_agree_on_the_sign": "yes"}}, "r²SCAN+rVV10_structure": {"cell_A": [[4.453, 4.665, 0.0], [4.453, -4.665, 0.0], [-4.453, 0.0, -6.151]], "fractional_positions": {"Ti": "0.3666 0.8666 0.7331; 0.1166 0.6166 0.2331; 0.8666 0.3666 0.7331; 0.2416 0.2416 0.4831; 0.6166 0.1166 0.2331; 0.9916 0.9916 0.9831; 0.7416 0.7416 0.4831; 0.4916 0.4916 0.9831", "O": "0.3720 0.1827 0.7584; 0.3864 0.5758 0.7584; 0.0577 0.7470 0.5084; 0.4508 0.7614 0.5084; 0.1364 0.3258 0.2584; 0.1220 0.9327 0.2584; 0.2008 0.5114 0.0084; 0.8864 0.0758 0.7584; 0.8720 0.6827 0.7584; 0.5577 0.2470 0.5084; 0.9508 0.2614 0.5084; 0.6220 0.4327 0.2584; 0.3077 0.9970 0.0084; 0.7008 0.0114 0.0084; 0.6364 0.8258 0.2584; 0.8077 0.4970 0.0084"}}, "notes_on_the_results": {"doubts": ["In r²SCAN+rVV10, PBEsol and the LDA the cell is polar, so its permittivity may be a frozen ferroelectric's, and far from that at room temperature."]}, "run_times": ["a search with the learned potential PET-MAD, 3 runs (12 to 24 atoms): 35 to 87 s each on 16 vCPUs (AMD EPYC).", "PBEsol relaxation in VASP, 14 runs (12 to 24 atoms): 184 to 1,269 s each on 16 vCPUs (AMD EPYC, Intel Xeon).", "PBEsol forces on displaced atoms in VASP, 10 runs (24 atoms): 512 to 931 s each on 16 vCPUs (AMD EPYC, Intel Xeon).", "r²SCAN+rVV10 relaxation in VASP, 3 runs (12 to 24 atoms): 706 to 1,492 s each on 16 vCPUs (AMD EPYC).", "PBEsol permittivity and Born charges by perturbation theory in VASP, 3 runs (24 atoms): 1,060 to 1,226 s each on 16 vCPUs (AMD EPYC, Intel Xeon).", "r²SCAN+rVV10 forces on displaced atoms in VASP, 5 runs (24 atoms): 641 to 818 s each on 16 vCPUs (AMD EPYC, Intel Xeon).", "r²SCAN+rVV10 relaxation under constant forces in VASP (24 atoms): 1,257 s on 16 vCPUs (Intel Xeon).", "r²SCAN+rVV10 levels on a fine mesh in VASP (24 atoms): 359 s on 16 vCPUs (Intel Xeon).", "PBEsol relaxation under constant forces in VASP (24 atoms): 185 s on 16 vCPUs (Intel Xeon).", "PBEsol levels on a fine mesh in VASP, 3 runs (24 atoms): 142 to 295 s each on 16 vCPUs (AMD EPYC, Intel Xeon).", "LDA relaxation in VASP, 3 runs (12 to 24 atoms): 212 to 877 s each on 16 vCPUs (AMD EPYC, Intel Xeon).", "LDA forces on displaced atoms in VASP, 2 runs (24 atoms): 286 to 927 s each on 16 vCPUs (AMD EPYC, Intel Xeon).", "LDA permittivity and Born charges by perturbation theory in VASP (24 atoms): 774 s on 16 vCPUs (AMD EPYC).", "LDA relaxation under constant forces in VASP (24 atoms): 333 s on 16 vCPUs (AMD EPYC).", "LDA levels on a fine mesh in VASP (24 atoms): 248 s on 16 vCPUs (AMD EPYC).", "HSE06 single point in VASP, 2 runs (24 atoms): 667 to 801 s each on 32 vCPUs (AMD EPYC).", "dielectric-dependent hybrid single point in VASP (24 atoms): 360 s on 32 vCPUs (AMD EPYC)."]}